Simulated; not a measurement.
{"material": "amorphous Ca₂La₂O₅ on 4H-SiC", "family": "amorphous insulators on GaN and silicon carbide", "design": {"channel": "4H-SiC", "host": "Ca", "guest": "La", "share": 0.5, "nitrogen": 0}, "what": "one periodic stack of amorphous Ca₂La₂O₅ and 4H-SiC(0001), with two interfaces", "formula": "Ca20La20C120H24O62Si120", "method": "Quenched from the melt with the learned potential PET-MAD, and partly relaxed in r²SCAN with the channel's inner planes held. The barriers use this stack's line-up, HSE06 edges for the channel, and dielectric-dependent PBE0 edges for the vibrating glass. The channel is two mirrored halves, whose backs are capped with hydrogen and face each other across a gap.", "check_against_measurements": {"summary": "Barriers for holes were compared with 18 photoemission values from three groups, mostly of simple oxides on GaN. A change of insulator within one group's values was 0.63 eV off, against 1.03 eV for predicting no change, but among the metal oxides alone it was hardly better than predicting no change. Barriers for electrons failed the same check (1.6 eV off, no better than no change), and oxynitrides, the interface's own dipole and the other properties are unchecked.", "properties": {"barrier for holes": {"bar": "missed, with an error in a change of 0.63 eV, where 0.5 was allowed and predicting no change gives 1.03", "least_change_taken_as_resolved": "0.65 eV"}}, "failed": {"barrier for electrons": "an error in a change of 1.63 eV, against a bar of 0.50 and 1.60 for predicting no change"}}, "known_limit": "Against 12 measured cases on GaN and SiC, ten of this method's conduction edges were within about 0.8 eV, as often high as low. MgO's was about 3 eV too low, and that of an oxide of Al and Ti 1.5 eV too high. So a change in the barrier for electrons between insulators was no better than predicting none.", "caveats": ["By our own rule, a cell is partly crystallised if its cations' strongest Bragg peak is over half a perfect crystal's. Glassy ones have 0.15 to 0.4 of it, and some lie between.", "The hybrid's gaps of these glasses can miss those of real films by about 2 eV either way. Silica's is 9.9 eV against a measured 8.9 (Afanas'ev and Stesmans, 2000), and MgO's barriers on GaN are 2.3 eV for holes and 0.1 for electrons, against a measured 1.2 and 2.8 (Supardan and colleagues, 2019)."], "quench_ps": 13.8, "partly_crystallised": false, "strongest_bragg_peak_of_the_cations": 0.281, "barriers_ev": {"electrons": -0.171, "holes": 2.089}, "r2scan_gap_at_one_k_point_ev": 1.222, "largest_force_left_ev_angstrom": 0.273, "structure_from_learned_potential": {"lattice_angstrom": [[9.228, 5.328, 0.0], [-9.228, 5.328, 0.0], [0.0, 0.0, 48.467]], "sites_fractional": [["Si", 0.9992, 0.5015, 0.567], ["Si", 0.1689, 0.8344, 0.5675], ["Si", 0.0021, 0.0052, 0.5656], ["Si", 0.1636, 0.3367, 0.5659], ["Si", 0.3355, 0.6686, 0.5661], ["Si", 0.3339, 0.1712, 0.5661], ["Si", 0.4985, 0.502, 0.5665], ["Si", 0.673, 0.8406, 0.5648], ["Si", 0.5016, 0.0004, 0.5607], ["Si", 0.6649, 0.3339, 0.5657], ["Si", 0.8305, 0.6659, 0.5674], ["Si", 0.8324, 0.1703, 0.5651], ["C", 0.1677, 0.6685, 0.5534], ["C", 0.3324, 0.0021, 0.5529], ["C", 0.1684, 0.1707, 0.5526], ["C", 0.3328, 0.5016, 0.5527], ["C", 0.5018, 0.8334, 0.5518], ["C", 0.4998, 0.336, 0.5527], ["C", 0.6666, 0.6687, 0.553], ["C", 0.8367, 0.0057, 0.5517], ["C", 0.6666, 0.1693, 0.5514], ["C", 0.8326, 0.5011, 0.5532], ["C", 0.0006, 0.8341, 0.554], ["C", 0.9986, 0.3362, 0.5523], ["Si", 0.1663, 0.6666, 0.5142], ["Si", 0.3326, 0.0001, 0.5134], ["Si", 0.167, 0.1676, 0.5137], ["Si", 0.3331, 0.5001, 0.5138], ["Si", 0.5001, 0.8329, 0.513], ["Si", 0.4998, 0.3341, 0.5138], ["Si", 0.6668, 0.6667, 0.514], ["Si", 0.8344, 0.0011, 0.5133], ["Si", 0.6669, 0.1674, 0.5128], ["Si", 0.8333, 0.5005, 0.5141], ["Si", 0.9998, 0.8328, 0.5144], ["Si", 0.9999, 0.3341, 0.5137], ["C", 0.1667, 0.5, 0.5006], ["C", 0.3333, 0.8333, 0.5006], ["C", 0.1667, 1.0, 0.5006], ["C", 0.3333, 0.3333, 0.5006], ["C", 0.5, 0.6667, 0.5006], ["C", 0.5, 0.1667, 0.5006], ["C", 0.6667, 0.5, 0.5006], ["C", 0.8333, 0.8333, 0.5006], ["C", 0.6667, 1.0, 0.5006], ["C", 0.8333, 0.3333, 0.5006], ["C", 0.0, 0.6667, 0.5006], ["C", 0.0, 0.1667, 0.5006], ["Si", 0.1667, 0.5, 0.4615], ["Si", 0.3333, 0.8333, 0.4615], ["Si", 0.1667, 1.0, 0.4615], ["Si", 0.3333, 0.3333, 0.4615], ["Si", 0.5, 0.6667, 0.4615], ["Si", 0.5, 0.1667, 0.4615], ["Si", 0.6667, 0.5, 0.4615], ["Si", 0.8333, 0.8333, 0.4615], ["Si", 0.6667, 1.0, 0.4615], ["Si", 0.8333, 0.3333, 0.4615], ["Si", 0.0, 0.6667, 0.4615], ["Si", 0.0, 0.1667, 0.4615], ["C", 0.1667, 0.6667, 0.4485], ["C", 0.3333, 0.0, 0.4485], ["C", 0.1667, 0.1667, 0.4485], ["C", 0.3333, 0.5, 0.4485], ["C", 0.5, 0.8333, 0.4485], ["C", 0.5, 0.3333, 0.4485], ["C", 0.6667, 0.6667, 0.4485], ["C", 0.8333, 0.0, 0.4485], ["C", 0.6667, 0.1667, 0.4485], ["C", 0.8333, 0.5, 0.4485], ["C", 0.0, 0.8333, 0.4485], ["C", 0.0, 0.3333, 0.4485], ["Si", 0.1667, 0.6667, 0.4096], ["Si", 0.3333, 0.0, 0.4096], ["Si", 0.1667, 0.1667, 0.4096], ["Si", 0.3333, 0.5, 0.4096], ["Si", 0.5, 0.8333, 0.4096], ["Si", 0.5, 0.3333, 0.4096], ["Si", 0.6667, 0.6667, 0.4096], ["Si", 0.8333, 0.0, 0.4096], ["Si", 0.6667, 0.1667, 0.4096], ["Si", 0.8333, 0.5, 0.4096], ["Si", 0.0, 0.8333, 0.4096], ["Si", 0.0, 0.3333, 0.4096], ["C", 1.0, 0.5, 0.3967], ["C", 0.1667, 0.8333, 0.3967], ["C", 0.0, 0.0, 0.3967], ["C", 0.1667, 0.3333, 0.3967], ["C", 0.3333, 0.6667, 0.3967], ["C", 0.3333, 0.1667, 0.3967], ["C", 0.5, 0.5, 0.3967], ["C", 0.6667, 0.8333, 0.3967], ["C", 0.5, 1.0, 0.3967], ["C", 0.6667, 0.3333, 0.3967], ["C", 0.8333, 0.6667, 0.3967], ["C", 0.8333, 0.1667, 0.3967], ["Si", 1.0, 0.5, 0.3576], ["Si", 0.1667, 0.8333, 0.3576], ["Si", 0.0, 0.0, 0.3576], ["Si", 0.1667, 0.3333, 0.3576], ["Si", 0.3333, 0.6667, 0.3576], ["Si", 0.3333, 0.1667, 0.3576], ["Si", 0.5, 0.5, 0.3576], ["Si", 0.6667, 0.8333, 0.3576], ["Si", 0.5, 1.0, 0.3576], ["Si", 0.6667, 0.3333, 0.3576], ["Si", 0.8333, 0.6667, 0.3576], ["Si", 0.8333, 0.1667, 0.3576], ["C", 0.1667, 0.6667, 0.3446], ["C", 0.3333, 0.0, 0.3446], ["C", 0.1667, 0.1667, 0.3446], ["C", 0.3333, 0.5, 0.3446], ["C", 0.5, 0.8333, 0.3446], ["C", 0.5, 0.3333, 0.3446], ["C", 0.6667, 0.6667, 0.3446], ["C", 0.8333, 0.0, 0.3446], ["C", 0.6667, 0.1667, 0.3446], ["C", 0.8333, 0.5, 0.3446], ["C", 0.0, 0.8333, 0.3446], ["C", 0.0, 0.3333, 0.3446], ["H", 0.1667, 0.6667, 0.3225], ["H", 0.3333, 0.0, 0.3225], ["H", 0.1667, 0.1667, 0.3225], ["H", 0.3333, 0.5, 0.3225], ["H", 0.5, 0.8333, 0.3225], ["H", 0.5, 0.3333, 0.3225], ["H", 0.6667, 0.6667, 0.3225], ["H", 0.8333, 0.0, 0.3225], ["H", 0.6667, 0.1667, 0.3225], ["H", 0.8333, 0.5, 0.3225], ["H", 0.0, 0.8333, 0.3225], ["H", 0.0, 0.3333, 0.3225], ["Si", 0.9996, 0.5, 0.9987], ["Si", 0.1622, 0.8295, 0.0069], ["Si", 0.0095, 0.0036, 0.9989], ["Si", 0.173, 0.3351, 0.9986], ["Si", 0.3308, 0.6716, 0.9988], ["Si", 0.3327, 0.161, 0.0002], ["Si", 0.4991, 0.5003, 0.9975], ["Si", 0.6622, 0.8307, 0.998], ["Si", 0.502, 0.9983, 0.9996], ["Si", 0.667, 0.3352, 0.9988], ["Si", 0.8333, 0.6704, 0.9987], ["Si", 0.8374, 0.1668, 0.9968], ["C", 0.1637, 0.6626, 0.0141], ["C", 0.3347, 0.9969, 0.0141], ["C", 0.1704, 0.1685, 0.0133], ["C", 0.3352, 0.5047, 0.012], ["C", 0.4998, 0.8333, 0.013], ["C", 0.499, 0.3326, 0.012], ["C", 0.6655, 0.6661, 0.012], ["C", 0.8351, 0.9988, 0.0109], ["C", 0.669, 0.1674, 0.0117], ["C", 0.8338, 0.5023, 0.0122], ["C", 0.9972, 0.8336, 0.0142], ["C", 0.0021, 0.3336, 0.0116], ["Si", 0.1661, 0.6653, 0.0527], ["Si", 0.3338, 0.9996, 0.0527], ["Si", 0.1672, 0.1675, 0.0518], ["Si", 0.334, 0.5011, 0.0511], ["Si", 0.5004, 0.8331, 0.0516], ["Si", 0.4998, 0.3338, 0.0512], ["Si", 0.6661, 0.6664, 0.0511], ["Si", 0.8336, 0.0, 0.0506], ["Si", 0.6676, 0.1668, 0.0511], ["Si", 0.8331, 0.5003, 0.0513], ["Si", 0.9989, 0.8333, 0.0526], ["Si", 0.0001, 0.333, 0.0509], ["C", 0.1667, 0.5, 0.0648], ["C", 0.3333, 0.8333, 0.0648], ["C", 0.1667, 1.0, 0.0648], ["C", 0.3333, 0.3333, 0.0648], ["C", 0.5, 0.6667, 0.0648], ["C", 0.5, 0.1667, 0.0648], ["C", 0.6667, 0.5, 0.0648], ["C", 0.8333, 0.8333, 0.0648], ["C", 0.6667, 1.0, 0.0648], ["C", 0.8333, 0.3333, 0.0648], ["C", 0.0, 0.6667, 0.0648], ["C", 0.0, 0.1667, 0.0648], ["Si", 0.1667, 0.5, 0.1039], ["Si", 0.3333, 0.8333, 0.1039], ["Si", 0.1667, 1.0, 0.1039], ["Si", 0.3333, 0.3333, 0.1039], ["Si", 0.5, 0.6667, 0.1039], ["Si", 0.5, 0.1667, 0.1039], ["Si", 0.6667, 0.5, 0.1039], ["Si", 0.8333, 0.8333, 0.1039], ["Si", 0.6667, 1.0, 0.1039], ["Si", 0.8333, 0.3333, 0.1039], ["Si", 0.0, 0.6667, 0.1039], ["Si", 0.0, 0.1667, 0.1039], ["C", 0.1667, 0.6667, 0.1169], ["C", 0.3333, 0.0, 0.1169], ["C", 0.1667, 0.1667, 0.1169], ["C", 0.3333, 0.5, 0.1169], ["C", 0.5, 0.8333, 0.1169], ["C", 0.5, 0.3333, 0.1169], ["C", 0.6667, 0.6667, 0.1169], ["C", 0.8333, 0.0, 0.1169], ["C", 0.6667, 0.1667, 0.1169], ["C", 0.8333, 0.5, 0.1169], ["C", 0.0, 0.8333, 0.1169], ["C", 0.0, 0.3333, 0.1169], ["Si", 0.1667, 0.6667, 0.1559], ["Si", 0.3333, 0.0, 0.1559], ["Si", 0.1667, 0.1667, 0.1559], ["Si", 0.3333, 0.5, 0.1559], ["Si", 0.5, 0.8333, 0.1559], ["Si", 0.5, 0.3333, 0.1559], ["Si", 0.6667, 0.6667, 0.1559], ["Si", 0.8333, 0.0, 0.1559], ["Si", 0.6667, 0.1667, 0.1559], ["Si", 0.8333, 0.5, 0.1559], ["Si", 0.0, 0.8333, 0.1559], ["Si", 0.0, 0.3333, 0.1559], ["C", 1.0, 0.5, 0.1687], ["C", 0.1667, 0.8333, 0.1687], ["C", 0.0, 0.0, 0.1687], ["C", 0.1667, 0.3333, 0.1687], ["C", 0.3333, 0.6667, 0.1687], ["C", 0.3333, 0.1667, 0.1687], ["C", 0.5, 0.5, 0.1687], ["C", 0.6667, 0.8333, 0.1687], ["C", 0.5, 1.0, 0.1687], ["C", 0.6667, 0.3333, 0.1687], ["C", 0.8333, 0.6667, 0.1687], ["C", 0.8333, 0.1667, 0.1687], ["Si", 1.0, 0.5, 0.2078], ["Si", 0.1667, 0.8333, 0.2078], ["Si", 0.0, 0.0, 0.2078], ["Si", 0.1667, 0.3333, 0.2078], ["Si", 0.3333, 0.6667, 0.2078], ["Si", 0.3333, 0.1667, 0.2078], ["Si", 0.5, 0.5, 0.2078], ["Si", 0.6667, 0.8333, 0.2078], ["Si", 0.5, 1.0, 0.2078], ["Si", 0.6667, 0.3333, 0.2078], ["Si", 0.8333, 0.6667, 0.2078], ["Si", 0.8333, 0.1667, 0.2078], ["C", 0.1667, 0.6667, 0.2208], ["C", 0.3333, 0.0, 0.2208], ["C", 0.1667, 0.1667, 0.2208], ["C", 0.3333, 0.5, 0.2208], ["C", 0.5, 0.8333, 0.2208], ["C", 0.5, 0.3333, 0.2208], ["C", 0.6667, 0.6667, 0.2208], ["C", 0.8333, 0.0, 0.2208], ["C", 0.6667, 0.1667, 0.2208], ["C", 0.8333, 0.5, 0.2208], ["C", 0.0, 0.8333, 0.2208], ["C", 0.0, 0.3333, 0.2208], ["H", 0.1667, 0.6667, 0.2429], ["H", 0.3333, 0.0, 0.2429], ["H", 0.1667, 0.1667, 0.2429], ["H", 0.3333, 0.5, 0.2429], ["H", 0.5, 0.8333, 0.2429], ["H", 0.5, 0.3333, 0.2429], ["H", 0.6667, 0.6667, 0.2429], ["H", 0.8333, 0.0, 0.2429], ["H", 0.6667, 0.1667, 0.2429], ["H", 0.8333, 0.5, 0.2429], ["H", 0.0, 0.8333, 0.2429], ["H", 0.0, 0.3333, 0.2429], ["La", 0.8327, 0.1417, 0.7602], ["O", 0.5083, 0.926, 0.6471], ["O", 0.6986, 0.9221, 0.8461], ["Ca", 0.9997, 0.9369, 0.753], ["La", 0.2746, 0.2967, 0.6317], ["Ca", 0.1762, 0.648, 0.6287], ["La", 0.6447, 0.3964, 0.7417], ["O", 0.1812, 0.8396, 0.6013], ["O", 0.8712, 0.2088, 0.8069], ["O", 0.6577, 0.3945, 0.7877], ["O", 0.3902, 0.7482, 0.7465], ["O", 0.5761, 0.5659, 0.733], ["O", 0.5496, 0.5704, 0.8937], ["O", 0.2372, 0.5734, 0.9048], ["O", 0.6604, 0.1716, 0.733], ["O", 0.3268, 0.1288, 0.9675], ["La", 0.4055, 0.2691, 0.804], ["Ca", 0.5164, 0.9814, 0.8388], ["La", 0.0337, 0.3583, 0.7009], ["O", 0.3169, 0.6933, 0.966], ["O", 0.1059, 0.8192, 0.9093], ["Ca", 0.848, 0.8878, 0.9422], ["O", 0.8451, 0.69, 0.9653], ["Ca", 0.5429, 0.6811, 0.7689], ["O", 0.4121, 0.316, 0.8494], ["Ca", 0.9185, 0.9887, 0.6879], ["La", 0.4077, 0.9949, 0.7522], ["O", 0.6037, 0.2553, 0.6532], ["Ca", 0.6418, 0.4743, 0.6297], ["O", 0.9983, 0.5012, 0.6005], ["La", 0.4286, 0.5753, 0.6982], ["O", 0.1212, 0.1279, 0.7901], ["O", 0.1553, 0.8437, 0.7635], ["O", 0.1173, 0.0963, 0.6584], ["Ca", 0.1167, 0.3546, 0.8074], ["O", 0.3627, 0.9911, 0.7023], ["La", 0.6, 0.0894, 0.6829], ["O", 0.0052, 0.0153, 0.5988], ["O", 0.6781, 0.21, 0.8536], ["La", 0.254, 0.8952, 0.9483], ["O", 0.4009, 0.2192, 0.7464], ["O", 0.0358, 0.9988, 0.9663], ["Ca", 0.6498, 0.1651, 0.9394], ["O", 0.4742, 0.4984, 0.6571], ["La", 0.2999, 0.4399, 0.8751], ["Ca", 0.8912, 0.0007, 0.8144], ["Ca", 0.859, 0.0502, 0.6277], ["O", 0.1882, 0.3338, 0.9655], ["O", 0.8638, 0.1968, 0.6665], ["Ca", 0.3477, 0.292, 0.939], ["O", 0.8209, 0.6586, 0.6011], ["O", 0.6719, 0.3432, 0.9653], ["O", 0.338, 0.171, 0.5999], ["O", 0.0589, 0.3651, 0.7595], ["Ca", 0.1076, 0.016, 0.8869], ["O", 0.0295, 0.6869, 0.6563], ["O", 0.8369, 0.5526, 0.8606], ["O", 0.9755, 0.1204, 0.7267], ["O", 0.8705, 0.9535, 0.8966], ["La", 0.1525, 0.8602, 0.8154], ["O", 0.157, 0.3387, 0.5993], ["La", 0.1366, 0.7529, 0.6977], ["O", 0.065, 0.3831, 0.853], ["La", 0.8659, 0.1818, 0.874], ["Ca", 0.2274, 0.2959, 0.7532], ["O", 0.4701, 0.1886, 0.9124], ["O", 0.7785, 0.8417, 0.6533], ["La", 0.7542, 0.762, 0.8677], ["Ca", 0.8395, 0.5178, 0.9408], ["La", 0.5973, 0.3456, 0.8803], ["O", 0.4017, 0.0326, 0.8021], ["O", 0.4933, 0.4982, 0.964], ["Ca", 0.2515, 0.1281, 0.6999], ["Ca", 0.0447, 0.3587, 0.9374], ["O", 0.1747, 0.2475, 0.9014], ["La", 0.1026, 0.6453, 0.8788], ["O", 0.2732, 0.8258, 0.8508], ["O", 0.9965, 0.9075, 0.8442], ["La", 0.1416, 0.6098, 0.7619], ["La", 0.5398, 0.732, 0.6323], ["O", 0.4932, 0.4993, 0.6001], ["O", 0.6568, 0.3199, 0.5991], ["O", 0.0488, 0.906, 0.7084], ["La", 0.8306, 0.4096, 0.8216], ["O", 0.6847, 0.8604, 0.5978], ["O", 0.0571, 0.5955, 0.8064], ["La", 0.9943, 0.8445, 0.6314], ["O", 0.646, 0.8215, 0.9645], ["O", 0.9899, 0.5358, 0.7218], ["Ca", 0.475, 0.0823, 0.6186], ["O", 0.0075, 0.5126, 0.9651], ["O", 0.8179, 0.175, 0.5982], ["Ca", 0.4559, 0.6519, 0.938], ["O", 0.2545, 0.3537, 0.7075], ["O", 0.8425, 0.1706, 0.9632], ["O", 0.8409, 0.319, 0.9082], ["O", 0.7801, 0.8987, 0.7734], ["O", 0.3513, 0.6789, 0.5994], ["Ca", 0.8338, 0.3332, 0.6288], ["O", 0.2181, 0.5702, 0.6768], ["O", 0.4888, 0.9915, 0.9661], ["O", 0.3551, 0.4561, 0.7892]]}, "structure_after_r2scan": {"lattice_angstrom": [[9.228, 5.328, 0.0], [-9.228, 5.328, 0.0], [0.0, 0.0, 48.467]], "sites_fractional": [["Si", 0.998, 0.499, 0.5666], ["Si", 0.166, 0.8304, 0.5675], ["Si", 0.0009, 0.0041, 0.5664], ["Si", 0.1637, 0.3356, 0.5664], ["Si", 0.3333, 0.6663, 0.5659], ["Si", 0.3346, 0.1705, 0.5664], ["Si", 0.4978, 0.5011, 0.5666], ["Si", 0.6719, 0.8375, 0.5648], ["Si", 0.4999, 0.9984, 0.5559], ["Si", 0.6656, 0.3359, 0.5656], ["Si", 0.8298, 0.6648, 0.5672], ["Si", 0.8313, 0.1676, 0.5655], ["C", 0.1665, 0.6666, 0.5533], ["C", 0.3317, 0.9999, 0.5533], ["C", 0.1681, 0.1692, 0.5532], ["C", 0.3321, 0.5005, 0.5528], ["C", 0.5008, 0.8319, 0.5518], ["C", 0.4995, 0.3351, 0.5528], ["C", 0.6656, 0.6671, 0.5529], ["C", 0.8354, 0.0037, 0.5521], ["C", 0.6655, 0.1683, 0.5517], ["C", 0.8327, 0.5006, 0.5529], ["C", 0.0, 0.8338, 0.5542], ["C", 0.9976, 0.3334, 0.5526], ["Si", 0.1656, 0.6657, 0.5141], ["Si", 0.3319, 0.9998, 0.5128], ["Si", 0.1671, 0.1678, 0.5141], ["Si", 0.3326, 0.4995, 0.514], ["Si", 0.5, 0.8318, 0.5124], ["Si", 0.4998, 0.3345, 0.5139], ["Si", 0.6669, 0.6664, 0.514], ["Si", 0.8347, 0.0009, 0.5136], ["Si", 0.6674, 0.1679, 0.5123], ["Si", 0.8332, 0.5007, 0.514], ["Si", 0.9994, 0.8325, 0.5146], ["Si", 0.0, 0.3332, 0.5139], ["C", 0.1667, 0.5, 0.5006], ["C", 0.3333, 0.8333, 0.5006], ["C", 0.1667, 1.0, 0.5006], ["C", 0.3333, 0.3333, 0.5006], ["C", 0.5, 0.6667, 0.5006], ["C", 0.5, 0.1667, 0.5006], ["C", 0.6667, 0.5, 0.5006], ["C", 0.8333, 0.8333, 0.5006], ["C", 0.6667, 1.0, 0.5006], ["C", 0.8333, 0.3333, 0.5006], ["C", 0.0, 0.6667, 0.5006], ["C", 0.0, 0.1667, 0.5006], ["Si", 0.1667, 0.5, 0.4615], ["Si", 0.3333, 0.8333, 0.4615], ["Si", 0.1667, 1.0, 0.4615], ["Si", 0.3333, 0.3333, 0.4615], ["Si", 0.5, 0.6667, 0.4615], ["Si", 0.5, 0.1667, 0.4615], ["Si", 0.6667, 0.5, 0.4615], ["Si", 0.8333, 0.8333, 0.4615], ["Si", 0.6667, 1.0, 0.4615], ["Si", 0.8333, 0.3333, 0.4615], ["Si", 0.0, 0.6667, 0.4615], ["Si", 0.0, 0.1667, 0.4615], ["C", 0.1667, 0.6667, 0.4485], ["C", 0.3333, 0.0, 0.4485], ["C", 0.1667, 0.1667, 0.4485], ["C", 0.3333, 0.5, 0.4485], ["C", 0.5, 0.8333, 0.4485], ["C", 0.5, 0.3333, 0.4485], ["C", 0.6667, 0.6667, 0.4485], ["C", 0.8333, 0.0, 0.4485], ["C", 0.6667, 0.1667, 0.4485], ["C", 0.8333, 0.5, 0.4485], ["C", 0.0, 0.8333, 0.4485], ["C", 0.0, 0.3333, 0.4485], ["Si", 0.1667, 0.6667, 0.4096], ["Si", 0.3333, 0.0, 0.4096], ["Si", 0.1667, 0.1667, 0.4096], ["Si", 0.3333, 0.5, 0.4096], ["Si", 0.5, 0.8333, 0.4096], ["Si", 0.5, 0.3333, 0.4096], ["Si", 0.6667, 0.6667, 0.4096], ["Si", 0.8333, 0.0, 0.4096], ["Si", 0.6667, 0.1667, 0.4096], ["Si", 0.8333, 0.5, 0.4096], ["Si", 0.0, 0.8333, 0.4096], ["Si", 0.0, 0.3333, 0.4096], ["C", 1.0, 0.5, 0.3967], ["C", 0.1667, 0.8333, 0.3967], ["C", 0.0, 0.0, 0.3967], ["C", 0.1667, 0.3333, 0.3967], ["C", 0.3333, 0.6667, 0.3967], ["C", 0.3333, 0.1667, 0.3967], ["C", 0.5, 0.5, 0.3967], ["C", 0.6667, 0.8333, 0.3967], ["C", 0.5, 1.0, 0.3967], ["C", 0.6667, 0.3333, 0.3967], ["C", 0.8333, 0.6667, 0.3967], ["C", 0.8333, 0.1667, 0.3967], ["Si", 1.0, 0.5, 0.3576], ["Si", 0.1667, 0.8333, 0.3576], ["Si", 0.0, 0.0, 0.3576], ["Si", 0.1667, 0.3333, 0.3576], ["Si", 0.3333, 0.6667, 0.3576], ["Si", 0.3333, 0.1667, 0.3576], ["Si", 0.5, 0.5, 0.3576], ["Si", 0.6667, 0.8333, 0.3576], ["Si", 0.5, 1.0, 0.3576], ["Si", 0.6667, 0.3333, 0.3576], ["Si", 0.8333, 0.6667, 0.3576], ["Si", 0.8333, 0.1667, 0.3576], ["C", 0.1667, 0.6667, 0.3446], ["C", 0.3333, 0.0, 0.3446], ["C", 0.1667, 0.1667, 0.3446], ["C", 0.3333, 0.5, 0.3446], ["C", 0.5, 0.8333, 0.3446], ["C", 0.5, 0.3333, 0.3446], ["C", 0.6667, 0.6667, 0.3446], ["C", 0.8333, 0.0, 0.3446], ["C", 0.6667, 0.1667, 0.3446], ["C", 0.8333, 0.5, 0.3446], ["C", 0.0, 0.8333, 0.3446], ["C", 0.0, 0.3333, 0.3446], ["H", 0.1667, 0.6667, 0.3225], ["H", 0.3333, 0.0, 0.3225], ["H", 0.1667, 0.1667, 0.3225], ["H", 0.3333, 0.5, 0.3225], ["H", 0.5, 0.8333, 0.3225], ["H", 0.5, 0.3333, 0.3225], ["H", 0.6667, 0.6667, 0.3225], ["H", 0.8333, 0.0, 0.3225], ["H", 0.6667, 0.1667, 0.3225], ["H", 0.8333, 0.5, 0.3225], ["H", 0.0, 0.8333, 0.3225], ["H", 0.0, 0.3333, 0.3225], ["Si", 0.998, 0.4989, 0.999], ["Si", 0.1646, 0.8293, 0.0099], ["Si", 0.0138, 0.0026, 0.9993], ["Si", 0.173, 0.3348, 0.9992], ["Si", 0.3325, 0.6665, 0.999], ["Si", 0.3362, 0.1688, 0.0011], ["Si", 0.5005, 0.5008, 0.9986], ["Si", 0.6653, 0.8319, 0.9982], ["Si", 0.4975, 0.9938, 0.9991], ["Si", 0.6666, 0.3334, 0.9987], ["Si", 0.8324, 0.6679, 0.9991], ["Si", 0.8418, 0.1659, 0.9981], ["C", 0.1653, 0.663, 0.0135], ["C", 0.3335, 0.9983, 0.0136], ["C", 0.1708, 0.1688, 0.0137], ["C", 0.3355, 0.5019, 0.0127], ["C", 0.5003, 0.8322, 0.0126], ["C", 0.5025, 0.3346, 0.0128], ["C", 0.6669, 0.6671, 0.0123], ["C", 0.8386, 0.9977, 0.0111], ["C", 0.6682, 0.1642, 0.0109], ["C", 0.8329, 0.5005, 0.0122], ["C", 0.9989, 0.8315, 0.0141], ["C", 0.0035, 0.3346, 0.012], ["Si", 0.1662, 0.6647, 0.0529], ["Si", 0.3342, 0.0004, 0.053], ["Si", 0.167, 0.1678, 0.052], ["Si", 0.3343, 0.5005, 0.0514], ["Si", 0.5009, 0.8329, 0.0514], ["Si", 0.5006, 0.3346, 0.0515], ["Si", 0.666, 0.6662, 0.0512], ["Si", 0.8344, 0.9997, 0.0508], ["Si", 0.6674, 0.166, 0.0508], ["Si", 0.8323, 0.4994, 0.0513], ["Si", 0.9983, 0.8327, 0.0531], ["Si", 0.0002, 0.3332, 0.0512], ["C", 0.1667, 0.5, 0.0648], ["C", 0.3333, 0.8333, 0.0648], ["C", 0.1667, 1.0, 0.0648], ["C", 0.3333, 0.3333, 0.0648], ["C", 0.5, 0.6667, 0.0648], ["C", 0.5, 0.1667, 0.0648], ["C", 0.6667, 0.5, 0.0648], ["C", 0.8333, 0.8333, 0.0648], ["C", 0.6667, 1.0, 0.0648], ["C", 0.8333, 0.3333, 0.0648], ["C", 0.0, 0.6667, 0.0648], ["C", 0.0, 0.1667, 0.0648], ["Si", 0.1667, 0.5, 0.1039], ["Si", 0.3333, 0.8333, 0.1039], ["Si", 0.1667, 1.0, 0.1039], ["Si", 0.3333, 0.3333, 0.1039], ["Si", 0.5, 0.6667, 0.1039], ["Si", 0.5, 0.1667, 0.1039], ["Si", 0.6667, 0.5, 0.1039], ["Si", 0.8333, 0.8333, 0.1039], ["Si", 0.6667, 1.0, 0.1039], ["Si", 0.8333, 0.3333, 0.1039], ["Si", 0.0, 0.6667, 0.1039], ["Si", 0.0, 0.1667, 0.1039], ["C", 0.1667, 0.6667, 0.1169], ["C", 0.3333, 0.0, 0.1169], ["C", 0.1667, 0.1667, 0.1169], ["C", 0.3333, 0.5, 0.1169], ["C", 0.5, 0.8333, 0.1169], ["C", 0.5, 0.3333, 0.1169], ["C", 0.6667, 0.6667, 0.1169], ["C", 0.8333, 0.0, 0.1169], ["C", 0.6667, 0.1667, 0.1169], ["C", 0.8333, 0.5, 0.1169], ["C", 0.0, 0.8333, 0.1169], ["C", 0.0, 0.3333, 0.1169], ["Si", 0.1667, 0.6667, 0.1559], ["Si", 0.3333, 0.0, 0.1559], ["Si", 0.1667, 0.1667, 0.1559], ["Si", 0.3333, 0.5, 0.1559], ["Si", 0.5, 0.8333, 0.1559], ["Si", 0.5, 0.3333, 0.1559], ["Si", 0.6667, 0.6667, 0.1559], ["Si", 0.8333, 0.0, 0.1559], ["Si", 0.6667, 0.1667, 0.1559], ["Si", 0.8333, 0.5, 0.1559], ["Si", 0.0, 0.8333, 0.1559], ["Si", 0.0, 0.3333, 0.1559], ["C", 1.0, 0.5, 0.1687], ["C", 0.1667, 0.8333, 0.1687], ["C", 0.0, 0.0, 0.1687], ["C", 0.1667, 0.3333, 0.1687], ["C", 0.3333, 0.6667, 0.1687], ["C", 0.3333, 0.1667, 0.1687], ["C", 0.5, 0.5, 0.1687], ["C", 0.6667, 0.8333, 0.1687], ["C", 0.5, 1.0, 0.1687], ["C", 0.6667, 0.3333, 0.1687], ["C", 0.8333, 0.6667, 0.1687], ["C", 0.8333, 0.1667, 0.1687], ["Si", 1.0, 0.5, 0.2078], ["Si", 0.1667, 0.8333, 0.2078], ["Si", 0.0, 0.0, 0.2078], ["Si", 0.1667, 0.3333, 0.2078], ["Si", 0.3333, 0.6667, 0.2078], ["Si", 0.3333, 0.1667, 0.2078], ["Si", 0.5, 0.5, 0.2078], ["Si", 0.6667, 0.8333, 0.2078], ["Si", 0.5, 1.0, 0.2078], ["Si", 0.6667, 0.3333, 0.2078], ["Si", 0.8333, 0.6667, 0.2078], ["Si", 0.8333, 0.1667, 0.2078], ["C", 0.1667, 0.6667, 0.2208], ["C", 0.3333, 0.0, 0.2208], ["C", 0.1667, 0.1667, 0.2208], ["C", 0.3333, 0.5, 0.2208], ["C", 0.5, 0.8333, 0.2208], ["C", 0.5, 0.3333, 0.2208], ["C", 0.6667, 0.6667, 0.2208], ["C", 0.8333, 0.0, 0.2208], ["C", 0.6667, 0.1667, 0.2208], ["C", 0.8333, 0.5, 0.2208], ["C", 0.0, 0.8333, 0.2208], ["C", 0.0, 0.3333, 0.2208], ["H", 0.1667, 0.6667, 0.2429], ["H", 0.3333, 0.0, 0.2429], ["H", 0.1667, 0.1667, 0.2429], ["H", 0.3333, 0.5, 0.2429], ["H", 0.5, 0.8333, 0.2429], ["H", 0.5, 0.3333, 0.2429], ["H", 0.6667, 0.6667, 0.2429], ["H", 0.8333, 0.0, 0.2429], ["H", 0.6667, 0.1667, 0.2429], ["H", 0.8333, 0.5, 0.2429], ["H", 0.0, 0.8333, 0.2429], ["H", 0.0, 0.3333, 0.2429], ["La", 0.8172, 0.1115, 0.7604], ["O", 0.5333, 0.9338, 0.6451], ["O", 0.6468, 0.8266, 0.841], ["Ca", 0.9881, 0.9113, 0.7528], ["La", 0.2674, 0.2806, 0.6318], ["Ca", 0.1713, 0.641, 0.6276], ["La", 0.6242, 0.3647, 0.7449], ["O", 0.1778, 0.8337, 0.6012], ["O", 0.8431, 0.1584, 0.8084], ["O", 0.6379, 0.3544, 0.7908], ["O", 0.3696, 0.7161, 0.7515], ["O", 0.5542, 0.5339, 0.736], ["O", 0.4949, 0.4848, 0.8989], ["O", 0.2197, 0.5594, 0.9031], ["O", 0.6454, 0.1464, 0.7335], ["O", 0.3412, 0.1553, 0.9681], ["La", 0.3847, 0.2303, 0.8055], ["Ca", 0.5015, 0.9427, 0.8381], ["La", 0.0301, 0.3382, 0.7003], ["O", 0.3161, 0.6703, 0.9662], ["O", 0.0675, 0.7999, 0.9084], ["Ca", 0.858, 0.8865, 0.942], ["O", 0.8441, 0.688, 0.9657], ["Ca", 0.5252, 0.6509, 0.772], ["O", 0.349, 0.2431, 0.8526], ["Ca", 0.9141, 0.9701, 0.6877], ["La", 0.3914, 0.9604, 0.7525], ["O", 0.6033, 0.2504, 0.6531], ["Ca", 0.6445, 0.474, 0.6297], ["O", 0.9967, 0.497, 0.6], ["La", 0.4216, 0.5522, 0.6992], ["O", 0.1061, 0.087, 0.7912], ["O", 0.1393, 0.8136, 0.7629], ["O", 0.1162, 0.0787, 0.659], ["Ca", 0.0916, 0.2974, 0.8088], ["O", 0.3544, 0.9626, 0.7018], ["La", 0.5962, 0.0829, 0.6827], ["O", 0.0, 0.0134, 0.5999], ["O", 0.6474, 0.1674, 0.8571], ["La", 0.2465, 0.9374, 0.9451], ["O", 0.3818, 0.1875, 0.7479], ["O", 0.0489, 0.9916, 0.9668], ["Ca", 0.6688, 0.1522, 0.9444], ["O", 0.4683, 0.4841, 0.6572], ["La", 0.2742, 0.4194, 0.8743], ["Ca", 0.8506, 0.9476, 0.8147], ["Ca", 0.8344, 0.0314, 0.6278], ["O", 0.1855, 0.3309, 0.9659], ["O", 0.8627, 0.1885, 0.6663], ["Ca", 0.3455, 0.3076, 0.9389], ["O", 0.8204, 0.6568, 0.6009], ["O", 0.6696, 0.3363, 0.9649], ["O", 0.342, 0.1646, 0.6002], ["O", 0.0434, 0.3331, 0.7641], ["Ca", 0.1288, 0.0182, 0.8835], ["O", 0.0139, 0.6627, 0.6556], ["O", 0.7755, 0.5042, 0.8623], ["O", 0.9663, 0.0999, 0.7269], ["O", 0.8368, 0.93, 0.8964], ["La", 0.1338, 0.8397, 0.8148], ["O", 0.1587, 0.3393, 0.6], ["La", 0.1211, 0.7255, 0.6976], ["O", 0.0371, 0.3635, 0.8523], ["La", 0.8692, 0.1685, 0.8799], ["Ca", 0.2174, 0.2732, 0.7539], ["O", 0.3589, 0.1147, 0.9112], ["O", 0.773, 0.8239, 0.653], ["La", 0.7476, 0.7285, 0.8692], ["Ca", 0.8352, 0.5166, 0.9405], ["La", 0.5466, 0.2914, 0.8818], ["O", 0.3869, 0.9991, 0.8018], ["O", 0.4958, 0.5001, 0.9651], ["Ca", 0.2454, 0.1027, 0.7002], ["Ca", 0.0503, 0.369, 0.9382], ["O", 0.1151, 0.2288, 0.8987], ["La", 0.0878, 0.637, 0.8792], ["O", 0.2564, 0.8129, 0.8517], ["O", 0.9732, 0.8722, 0.845], ["La", 0.1198, 0.578, 0.765], ["La", 0.5321, 0.7163, 0.6321], ["O", 0.494, 0.4983, 0.6004], ["O", 0.6615, 0.3225, 0.599], ["O", 0.041, 0.8855, 0.7084], ["La", 0.8115, 0.3722, 0.8255], ["O", 0.6761, 0.8511, 0.5979], ["O", 0.0208, 0.5811, 0.8083], ["La", 0.9929, 0.8372, 0.6309], ["O", 0.6555, 0.8289, 0.9644], ["O", 0.9876, 0.5099, 0.7228], ["Ca", 0.4987, 0.092, 0.6172], ["O", 0.9992, 0.5076, 0.9655], ["O", 0.8081, 0.1687, 0.5985], ["Ca", 0.4646, 0.6548, 0.9394], ["O", 0.2468, 0.3295, 0.7078], ["O", 0.8557, 0.1682, 0.9646], ["O", 0.831, 0.3053, 0.9112], ["O", 0.7644, 0.8682, 0.7719], ["O", 0.3508, 0.6805, 0.5992], ["Ca", 0.8398, 0.3347, 0.6293], ["O", 0.2174, 0.5573, 0.6773], ["O", 0.4732, 0.9841, 0.9656], ["O", 0.3363, 0.4166, 0.7923]]}, "definitions": "The barrier for holes is the channel's valence edge less the insulator's, and that for electrons is the insulator's conduction edge less the channel's. By our own rule, the glass's valence edge passes over one filled level for every 20 anions, which in oxides usually puts it 0.2 to 0.7 eV under the highest, and with nitrogen can put it further. Its conduction edge passes over up to as many empty levels that are spread over fewer than ten atoms.", "run_times": ["r²SCAN and HSE06 on the channel's crystal (8 atoms): 8 s on 16 vCPUs (Intel Xeon).", "melt, quench and vibrations of the glass with PET-MAD, 6 runs (99 atoms): 1,906 to 2,664 s each on 4 vCPUs (AMD EPYC).", "r²SCAN relaxation of the glass in the DFT code, 6 runs (99 atoms): 201 to 595 s each on 16 vCPUs (AMD EPYC).", "levels of the glass in the DFT code, once with HSE06 and twice with dielectric-dependent PBE0, 6 runs (99 atoms): 333 to 953 s each on 16 vCPUs (AMD EPYC, Intel Xeon).", "melt and quench of the insulator on the channel with PET-MAD, 10 runs (270 atoms): 987 to 1,570 s each on 16 vCPUs (AMD EPYC, Intel Xeon).", "r²SCAN relaxation of the stack in the DFT code, 10 runs (366 atoms): 241 to 545 s each on 16 vCPUs (AMD EPYC, Intel Xeon)."]}